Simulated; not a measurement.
{"fragment": "Ir(Me-amd)(CO)", "formula": "IrC5H9N2O", "covered_by": "Si*, 24 in the cell, or 15.3 a nm²", "abbreviations": {"Me-amd": "N,N'-dimethylacetamidinate, C4H9N2"}, "face": "IrSi(011)", "about": "Part of a network of reactions for the thermal atomic layer deposition of IrSi on itself. The slab was cut from the crystal at rev-vdW-DF2's lattice (a = 5.556, b = 3.295, c = 6.265 Å), and is 7.4 Å thick, with its lowest 50% of atoms held and Si outermost. In rev-vdW-DF2 it had the lowest surface energy, by only 1 to 3%, of 38 endings of 9 low-index faces that aren't polar, each in its smallest cell, at chemical potentials midway between those of the film's equilibria with its two neighbouring solids. In rev-vdW-DF2's tests of this slab with Cl, CO and an adatom, a finer k-mesh than the energies' moved an energy of adsorption by up to 0.03 eV (1.6%), and more held layers by 0.07 eV (4.1%), where the percentages are of those energies' mean size.", "method": "Plane-wave PAW DFT in our DFT code. rev-vdW-DF2 made the structures and vibrations, from starts that learned potentials proposed, and r²SCAN+rVV10, optB88-vdW and RPBE are single points on those structures. optB88-vdW is close kin to rev-vdW-DF2, so their agreement shows little. RPBE has no dispersion, so it binds large fragments too weakly, to the slab and to each other. A star marks what is adsorbed. Energies are electronic, with no zero-point energy unless they say so. PET-MAD ran with D3 dispersion. The slab is Ir48Si48, with its lowest 48 atoms held, in a cell of 1.57 nm² by 27.5 Å, with a dipole correction. Its k-mesh is 2×2 shifted for structures and 2×2 shifted for energies, which are extrapolated from a Gaussian smearing of 0.2 eV. Each energy had a search for lower electronic states. rev-vdW-DF2's also tested for a magnet, and the other methods have spin only where it found one. In a bond or a structure the slab's atoms are marked (s) and the layer's (l), and z is from the slab's highest atom under the layer alone. Atoms count as bonded within 1.22 times the sum of their covalent radii plus 0.1 Å, and hollows of different stacking aren't told apart. Wavenumbers are with the slab held still, so by the reduced mass the stretch of a bond to one of its atoms is too low, by up to about half where that atom is much the lighter. The layer is held still too, so the stretch of a heavy atom's bond to one of its light atoms can be several times too low. The layer serves as the surface. Its atoms stay near their places in the lowest arrangement found in which all touch the slab, and none of the slab's moves by over about 1.8 Å. Each energy is taken against that layer alone. Whatever the equation names is added to the whole layer. Whether such a layer would form, or last at a process's temperature, isn't tested here.", "the_layer_alone_in_rev-vdW-DF2": {"copies_by_their_bonds": {"Si to 2 Ir and 1 Si": 7, "Si to 1 Si": 7, "Si to 1 Ir and 1 Si": 6, "Si to 1 Ir and 2 Si": 3, "Si to 2 Ir": 1}, "contacts_of_bonding_length_between_copies": {"Si–Si": 36}}, "known_errors": ["Against 9 binding energies of H, O and small molecules on Ru, Rh and Ir, derived from measurements, the mean absolute error was 0.33 eV (29% of the mean size) in rev-vdW-DF2, 0.49 (43%) in r²SCAN+rVV10, 0.33 (29%) in optB88-vdW and 0.29 (25%) in RPBE. In rev-vdW-DF2, all of them were too strong. RPBE's error is mostly that of NH₃ and two alkanes, which it binds too weakly or not at all. In rev-vdW-DF2, 7 differences between them of over 0.2 eV (0.61 on average) were 25% off, and 100% had the right sign. So rev-vdW-DF2 missed our pass mark (0.2 eV and 25%, with differences under 50% off and 85% right in sign). Trends between faces are barely tested. No measured case had a halogen, a precursor or a large ligand, or was on Mo or a compound.", "In all 26 whole reactions that were checked against tabulated enthalpies (of metal halides, carbonyls and RuO₄), all four methods put the way from the gaseous precursor to the film too far uphill, by a mean 1.6 to 1.9 eV a molecule (47% to 57% of the mean size). Their spread doesn't show this error, and how it's shared among the steps is unknown.", "That check is of clean faces. Among spectators only two values were checked, water's binding among O on Ru and CO's barrier to burning among O on Rh (with 0.44 of a layer, against the measured 0.5), and the mean absolute error was 0.18 eV (20% of the mean size) in rev-vdW-DF2, 0.33 (37%) in r²SCAN+rVV10, 0.18 (21%) in optB88-vdW and 0.27 (30%) in RPBE. These are too few for a pass.", "A lower arrangement may exist. A fragment that is no step's reactant has seldom had such a start.", "Of 161 random states and tops on covered faces, a search twice as long from another seed found one lower by over 0.1 eV for 29 (18%), by 1.12 eV at most, and only a higher one for 25. It found one for 1 of the 2 that had none.", "In 14 random cases with no spin in the narrower cells, VASP's r²SCAN+rVV10 gave the saddles' heights over their two ends within 0.008 eV of this program's on average (1.0% of their mean size), and 0.04 eV at worst."], "search": "The learned potential PET-MAD relaxed 112 starts, and then 96 changes to the lowest. Another learned potential relaxed the lowest again, with more starts. DFT relaxed 5 of the proposed structures.", "reaction": "Ir(solid) + 5 CH4(g) + 2 NH3(g) + H2O(g) → Ir(Me-amd)(CO)* + 9.5 H2(g)", "its_energy_eV": {"covered": {"rev-vdW-DF2": 3.47, "r²SCAN+rVV10": 3.97, "optB88-vdW": 3.16, "RPBE": 5.4, "range": "2.24 eV, 56% of their mean size (0.81 eV without RPBE)", "signs": "agree"}, "clean": {"rev-vdW-DF2": 3.97, "r²SCAN+rVV10": 4.48, "optB88-vdW": 3.76, "RPBE": 6.17}}, "rise_from_the_clean_face_eV": {"rev-vdW-DF2": -0.5, "r²SCAN+rVV10": -0.51, "optB88-vdW": -0.6, "RPBE": -0.77, "range": "0.27 eV, 45% of their mean size (0.10 eV without RPBE)", "signs": "agree"}, "in_rev-vdW-DF2": {"bonded": "Ir to 4 Si; N to 1 Si", "bonded_on_the_clean_face": "Ir to 3 Ir and 2 Si; N to 1 Si", "bonds_to_the_slab_Å": {"Ir1–Si(l)": [2.39, 2.42, 2.43, 2.49], "N6–Si(l)": [1.81]}, "own_bonds_Å": {"C2–N6": 1.47, "N6–C7": 1.37, "C7–C8": 1.5, "Ir1–N12": 2.18, "C7–N12": 1.32, "N12–C13": 1.46, "Ir1–C17": 1.9, "C17–O18": 1.16}, "bader_charge_e": -1.32, "bader_charges_e": {"Ir1": -0.53, "C2": 0.33, "N6": -1.41, "C7": 1.01, "C8": 0.02, "N12": -1.09, "C13": 0.33, "C17": 0.92, "O18": -1.12}, "work_function_eV": {"the_layer_alone": 4.74, "with_it": 4.02}, "structure_Å": "Ir1 0.00 0.00 3.09; C2 -0.44 -4.37 4.62; H3 -0.70 -4.45 5.68; H4 0.37 -5.08 4.38; H5 -1.33 -4.66 4.03; N6 -0.09 -2.99 4.26; C7 0.92 -2.32 4.90; C8 1.76 -3.05 5.91; H9 1.53 -4.11 5.96; H10 1.63 -2.61 6.92; H11 2.83 -2.94 5.65; N12 1.17 -1.06 4.60; C13 2.30 -0.39 5.22; H14 2.39 -0.62 6.29; H15 2.17 0.69 5.11; H16 3.25 -0.66 4.72; C17 -1.31 0.62 4.33; O18 -2.13 1.00 5.05; Si(l) 1.61 -0.45 1.39; Si(l) -1.49 0.82 1.36; Si(l) 1.38 1.95 2.41; Si(l) -0.62 -2.30 2.68"}, "doubts": ["Some of these results are doubtful; see the notes after them."], "notes_on_the_results": {"doubts": ["Ir(Me-amd)(CO)* moves an atom of the slab or the layer by 1.29 Å, so it doesn't simply lie on the face as that was cut.", "The layer itself may not last. In rev-vdW-DF2 a structure of it in which a copy rose out of contact with the slab lay 0.23 eV lower, and was set aside."]}, "run_times": ["a search for a fragment's layers with the learned potential PET-MAD (132 atoms): 5,184 s on 16 vCPUs (AMD EPYC).", "anneals by molecular dynamics, and relaxations with a learned potential, and not DFT (120 atoms): 86 s on one shared H100.", "relaxations with a learned potential, and not DFT, 2 runs (120 to 138 atoms): 2 to 46 s each on one shared H100.", "rev-vdW-DF2 relaxation of a slab in our DFT code, 10 runs (120 to 138 atoms): 141 to 1,058 s each on 16 vCPUs (AMD EPYC, Intel Xeon).", "rev-vdW-DF2 single point on a slab in our DFT code, with a search for lower electronic states, 4 runs (120 to 138 atoms): 59 to 520 s each on 16 vCPUs (AMD EPYC, Intel Xeon).", "a search for a fragment's poses with the learned potential PET-MAD (138 atoms): 1,491 s on 16 vCPUs (Intel Xeon).", "r²SCAN+rVV10 single point on a slab in our DFT code, with a search for lower electronic states, 2 runs (120 to 138 atoms): 219 to 345 s each on 16 vCPUs (AMD EPYC, Intel Xeon).", "optB88-vdW single point on a slab in our DFT code, with a search for lower electronic states, 2 runs (120 to 138 atoms): 60 to 71 s each on 16 vCPUs (AMD EPYC, Intel Xeon).", "RPBE single point on a slab in our DFT code, with a search for lower electronic states, 2 runs (120 to 138 atoms): 57 to 157 s each on 16 vCPUs (Intel Xeon).", "rev-vdW-DF2 force constants of an adsorbate by finite differences in our DFT code, 3 runs (138 atoms): 976 to 1,316 s each on 16 vCPUs (AMD EPYC)."]}